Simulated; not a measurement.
{"formula": "Sc6Cu5In", "space_group": "Cmmm", "property": "Bader charges", "method": {"name": "r²SCAN, with Bader's analysis of the density", "program": "our DFT code", "known_error": "In our tests on over 100 crystals, our DFT code's and VASP's mean charges of an element differed by 0.01 e in the median, and by about 0.3 e at most, in perchlorates, where our DFT code's match a calculation with all the electrons."}, "notes": ["Sites are numbered by element in the order of the structure's list, and are given only where an element's atoms differ by 0.05 e or more.", "A Bader charge is not an oxidation state: in a salt it's usually smaller, and in an alloy it also counts how the atoms share the space.", "Our own script averages the atoms' charges, and gives any maximum of the density on a bond between two like atoms of a non-metal or metalloid to those atoms.", "Electrons between the atoms, as in an electride, count as an atom's unless the density has a maximum there."], "structure": {"cell": {"a": 4.625, "b": 13.939, "c": 6.672}, "sites": [["Sc", "4k", 0, 0, 0.2316], ["Sc", "8n", 0, 0.3269, 0.2424], ["Cu", "2b", 0.5, 0, 0], ["Cu", "4i", 0, 0.1653, 0], ["Cu", "4j", 0, 0.1593, 0.5], ["In", "2c", 0.5, 0, 0.5]], "relaxed_in": "r²SCAN", "starting_structure": "a calculated one from the Alexandria database"}, "values": {"mean_charges_e": {"Sc": 1.48, "Cu": -1.49, "In": -1.43}, "charges_of_unlike_sites_e": {"Cu1": -1.41, "Cu2": -1.61, "Cu3": -1.41}, "mean_basin_volumes_Å3": {"Sc": 11.9, "Cu": 23.1, "In": 28.4}}, "ground_state": {"method": "r²SCAN", "program": "our DFT code", "energy_above_hull_meV_per_atom": 31, "magnetic_order": "none"}, "repeats": [{"of": "Bader's analysis", "report": ["The program critic2 divided VASP's r²SCAN density of our DFT code's structure among the atoms by Bader's method.", "Bader charges, in e, as each element's mean: Sc +1.46, Cu −1.46 and In −1.42.", "Where an element's atoms differ, their charges by site are: Cu1 −1.38, Cu2 −1.58 and Cu3 −1.38."]}], "run_times": {"this_property": ["Our DFT code, r²SCAN single point with Bader charges (12 atoms, 432 k-points): 15 s on 16 vCPUs (AMD EPYC)."]}}